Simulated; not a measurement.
{"material": "amorphous Al₈₂Hf₁₈ oxide", "nominal_atomic_percent": {"Al": 31.66, "Hf": 6.95, "O": 61.39}, "how_its_cells_were_made": "The learned potential PET-MAD-S 1.6 cooled 6 melts of about 101 atoms (starting temperature 3000 to 3300 K) at 66 to 73 K/ps, with its pressure corrected to DFT's, to 45% of their starting temperature, and then to 300 K in a few ps. VASP, in r²SCAN+rVV10 without spin, then relaxed each glass's atoms and volume at 0 K. Springs kept the hot anions from pairing. So fast a quench leaves more disorder than a real glass has, and the composition may really crystallise or unmix.", "cell": "Number 6 of 6. One cell's values scatter about the glass's.", "atoms_in_the_cell": {"Al": 32, "Hf": 7, "O": 62}, "structure": {"method": "A learned potential's quench, last relaxed in r²SCAN+rVV10 by our DFT code.", "cubic_cell_side_angstrom": 10.224, "positions_angstrom": {"Al": [[10.07, 5.8, 7.61], [0.14, 3.27, 3.69], [2.17, 10.11, 0.12], [5.97, 7.34, 4.68], [4.09, 6.49, 1.81], [7.09, 7.03, 1.87], [8.52, 1.9, 8.87], [4.95, 0.72, 1.56], [2.33, 0.98, 3.3], [2.01, 4.95, 0.72], [5.19, 8.43, 10.07], [2.54, 7.7, 9.23], [7.4, 2.13, 5.73], [4.7, 3.07, 6.3], [4.87, 5.5, 8.38], [4.34, 8.1, 6.76], [7.58, 1.82, 2.98], [1.25, 2.49, 9.86], [9.92, 7.44, 10.0], [9.96, 3.11, 6.92], [7.27, 4.95, 6.61], [6.25, 3.24, 0.24], [3.13, 4.02, 3.65], [2.44, 4.26, 6.45], [7.22, 7.53, 7.68], [5.15, 0.31, 4.45], [9.86, 0.91, 1.79], [7.93, 9.36, 3.91], [5.73, 0.69, 7.64], [9.96, 0.6, 5.01], [1.29, 7.52, 2.0], [3.94, 2.72, 9.34]], "Hf": [[0.27, 8.62, 7.16], [2.29, 7.16, 4.77], [9.08, 4.64, 0.65], [6.38, 4.47, 3.43], [7.83, 9.61, 0.02], [9.29, 6.61, 4.68], [2.65, 0.55, 7.1]], "O": [[3.25, 0.43, 1.88], [1.77, 9.38, 8.53], [6.68, 3.13, 1.92], [2.87, 2.55, 6.24], [7.9, 7.61, 3.44], [0.62, 0.44, 3.4], [6.17, 8.05, 6.39], [9.29, 9.04, 5.22], [2.4, 5.08, 4.87], [7.1, 5.8, 5.04], [2.57, 3.75, 9.73], [4.7, 3.65, 4.38], [1.01, 8.64, 0.68], [0.01, 2.48, 8.61], [4.03, 4.63, 7.09], [3.41, 0.44, 4.65], [8.15, 0.86, 4.56], [9.85, 4.94, 3.84], [4.42, 9.76, 7.42], [4.27, 7.13, 5.25], [5.54, 6.38, 3.1], [5.94, 9.66, 0.9], [0.96, 7.03, 8.57], [9.26, 8.8, 8.85], [5.53, 7.01, 0.82], [1.92, 2.77, 3.34], [0.58, 7.52, 3.6], [0.61, 3.75, 0.84], [7.06, 0.77, 8.75], [0.66, 6.76, 6.04], [3.3, 4.83, 2.1], [4.04, 7.12, 8.26], [5.01, 1.96, 0.32], [0.74, 0.31, 6.47], [1.01, 4.42, 7.34], [7.53, 3.15, 4.29], [6.54, 8.47, 8.97], [5.88, 1.14, 5.87], [5.78, 1.17, 3.06], [5.1, 4.26, 9.6], [1.09, 1.14, 0.8], [6.52, 5.89, 7.89], [9.21, 5.8, 9.29], [6.09, 9.08, 4.12], [8.29, 0.0, 2.28], [8.51, 1.97, 7.05], [0.03, 2.46, 5.25], [2.9, 6.46, 0.3], [0.48, 6.19, 1.11], [9.27, 2.46, 2.5], [6.41, 3.48, 6.51], [3.55, 8.95, 10.12], [2.48, 8.56, 6.28], [2.92, 7.46, 2.77], [8.36, 7.77, 0.81], [4.71, 2.1, 7.87], [8.95, 4.62, 6.73], [7.69, 5.37, 1.91], [8.78, 7.13, 6.96], [8.92, 1.02, 0.16], [2.63, 1.37, 9.1], [7.86, 3.38, 9.74]]}}, "density": {"method": "The volume that VASP's r²SCAN+rVV10 gave after the learned potential's quench.", "known_error": "It was 4% from the measured density (root mean square) in 45 oxide glasses and dense films.", "g_per_cm3": 4.82}, "thermal_conductivity": {"method": "Calculated by the harmonic theory of Allen and Feldman, in r²SCAN+rVV10 without spin, by our plane-wave PAW DFT code. That relaxed the cell's atoms again at its volume, to 0.003 eV/Å, and found its force constants by perturbation theory, at 500 eV and Γ. They were interpolated to 4×4×4 wavevectors, with the long-ranged forces of the Born charges. A mode's diffusivity sums its couplings to the others by the heat flux, and we gave that sum's delta function a Gaussian's standard deviation of 1.5 meV, which is four spacings of the lower half of the modes. The modes have Bose–Einstein statistics, and the structure is frozen at every temperature. Anharmonicity, the long free paths of sound waves, any electrons' heat and a film's interfaces are left out.", "known_error": "It usually reads low, and it failed its check on films. For about 55 bulk oxide glasses at room temperature, it gave a median 0.8 of the measured value, and 0.65 to 1.1 for eight in ten. About a quarter of those were measured as diffusivities, which we multiplied by our own heat capacities. For 19 oxide and nitride films the median was 0.8 too, but that range was 0.5 to 1.6, and it predicted the changes between one laboratory's films no better than assuming none. In–Zn and In–Ga–Zn oxides read 0.45 to 0.75, and no oxide of Hf or Zr could be checked. Other temperatures are nearly unchecked, and the cold values can be much lower still, as Si₃N₄'s was at 100 K.", "at_300_k_w_per_m_k": 1.3, "along_x_y_and_z_at_300_k_w_per_m_k": [1.45, 1.26, 1.21], "by_temperature_w_per_m_k": {"100 K": 0.463, "150 K": 0.757, "200 K": 0.994, "250 K": 1.17, "300 K": 1.3, "400 K": 1.47, "500 K": 1.57, "600 K": 1.63}}, "dielectric_response": {"method": "Perturbation theory in r²SCAN+rVV10 by our DFT code, on a shifted 2×2×2 mesh, with the ions' part from the harmonic modes at Γ. One soft mode can dominate that part in a cell.", "known_error": "These weren't themselves checked against measurements. In 356 oxide cells both constants were a median 2% above those of a method in VASP, whose static constant erred by about 25% against measured oxides. That one was 1.6 to 1.8 times too high for five of nine films with much La or Zr, and only 0.4 to 0.6 of the four highest measured constants, those of Nb₂O₅, SrTa₂O₆, LaLuO₃ and a bismuth borate.", "electronic_dielectric_constant": 3.23, "static_dielectric_constant": 11.2, "mean_born_charges_e": {"Al": 2.87, "Hf": 4.58, "O": -2.0}}, "run_times": ["r²SCAN+rVV10 relaxation, perturbation theory with a field and Allen–Feldman sums in our DFT code (101 atoms): 351 s on 16 vCPUs (AMD EPYC)."]}